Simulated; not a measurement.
{"formula": "Ca3Pd", "space_group": "Pnma", "property": "plasma frequency and Fermi velocity", "method": {"name": "r²SCAN", "program": "The DFT code and BoltzTraP2 26.3.1", "known_error": "In our tests on 28 metals, its plasma frequencies missed the measured ones by 13% in the median and were mostly too high, most of all in the magnets Fe and FeSn, at 1.7 and 2.6 times the measured."}, "notes": ["BoltzTraP2 interpolated the bands from 1323 irreducible k-points. The sums over the Fermi surface are at 300 K, without spin–orbit coupling. The plasma frequency is Drude's, unscreened. All electrons are taken to have one mean free path λ, which isn't calculated. Correlations that make electrons heavier are left out."], "structure": {"cell": {"a": 7.716, "b": 9.801, "c": 6.662}, "sites": [["Ca", "4c", 0.0426, 0.25, 0.1456], ["Ca", "8d", 0.1698, 0.0676, 0.6654], ["Pd", "4c", 0.3775, 0.25, 0.9532]], "relaxed_in": "r²SCAN", "starting_structure": "a calculated one from the Materials Project"}, "values": {"plasma_frequency_eV": 2.66, "rms_fermi_velocity_1e5_m_per_s": 3.84, "resistivity_times_mean_free_path_1e-16_ohm_m2": 28.6, "lowest_plasma_frequency_eV": 2.34, "highest_plasma_frequency_eV": 2.85, "resistivity_times_mean_free_path_along_best_axis_1e-16_ohm_m2": 25.0, "resistivity_times_mean_free_path_along_worst_axis_1e-16_ohm_m2": 35.2}, "ground_state": {"method": "r²SCAN", "program": "dft", "energy_above_hull_meV_per_atom": 0, "magnetic_order": "none"}, "notes_on_the_results": {"notes": ["The plasma frequency is 2.85 eV along c, 2.77 along a and 2.34 along b, with a root mean square of 2.66.", "The resistivity times λ is 25.0 × 10⁻¹⁶ Ω m² along c, 27.3 along a and 35.2 along b, with a harmonic mean of 28.6."]}, "run_times": {"this_property": ["r²SCAN single point with band energies, 10 runs (16 atoms, 96 k-points): from 14 s (bands at 36 k-points) to 57 s (bands at 662 k-points) on 16 vCPUs (AMD EPYC), summing to 5.8 min.", "BoltzTraP2, band interpolation and Boltzmann transport, 5 runs (16 atoms, 10 bands): from 3 s (36 irreducible k-points) to 16 s (1,323 irreducible k-points) on 4 vCPUs (AMD EPYC), summing to 31 s.", "Together these used 95 vCPU-minutes."]}}